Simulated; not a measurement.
{"series": "H₂ molecules in amorphous In–Ga–Zn oxides with In:Ga = 1:3", "what_changes": "Zn's share of the cations, and the rate of cooling where the members' names differ in it", "about": "These values are gathered from the members' own records, and the series may have further members that aren't given here. A pair of members is compared in the methods that have both. The methods disagree on it if two put it in opposite orders, each by more than any stated margin, and it's otherwise too close to tell if one is within that margin. Signs are counted likewise. A percentage is null where the mean size is within the margin. Agreement between methods doesn't show that they're right.", "quantities": [{"quantity": "the mean over sites of the formation energy at charge 0, where H₂ stays whole, in eV", "methods_and_checks": ["Plane-wave PAW DFT, in periodic amorphous cells of about 72 metal atoms that a learned potential quenched and r²SCAN relaxed. r²SCAN found the structures, and the hybrids are single points there. DD-PBE0 has 1/ε∞ of exact exchange, and HISS is a double range-separated hybrid. \"HSE06, relaxed\" is no single point, but has each structure converged again in HSE06. At each charge DFT relaxed starting structures about the site, and for a full shell that stayed there a learned potential proposed more. The lowest form at the site was taken, which needn't be the lowest in the cell. Where hops were searched, it then settled, step by step, into any lower minimum that it reaches with its electrons kept, either over less than 0.2 eV or, if that minimum is no hop away, by a way no higher than its lowest hop. Values are for the settled form unless they say otherwise. Only intact H₂ was searched, and a split pair may lie lower. Its turning is treated as a harmonic vibration, which is crude in a wide void. A formation energy has the Fermi level at the conduction edge, counts O from ½O₂ and H from ½H₂ at rest, and has Kumagai and Oba's correction for a charge's images. A level (q/q′) is the Fermi level at which those charges tie. Levels are counted from the same method's conduction edge in the perfect cell, with its atoms at rest, so a negative one is in the gap and a positive one in the band. A site that has no such form, as one that traps nothing, has no value. Two sites of a cell that give the same values, as where they lead to one form, count once. The methods share their sites, so they can agree on a difference that is only the sites' scatter, and the margin is only about one standard error of a difference. From each method's conduction edge, 29 levels lay on average 0.57 eV higher in r²SCAN than in the RPA with G₀W₀'s edge, and 0.40 higher in HSE06 (19 and 14% of G₀W₀'s gap). DD-PBE0's and HISS's differed from the RPA's by 2 and 5% of it (root mean squares), though their gaps are 17% wider. In a larger sample r²SCAN's offset from the RPA was about 60% greater in Ga₂O₃ than in In-rich films, and HSE06's 35% (from seven and eight levels), so both probably understate a fall in levels with Ga. Shallow forms may ionise in a larger cell, and are commonest in films with little Ga. We found no measured energy of H₂ in such a film, so that is unchecked. In crystalline ZnO, r²SCAN's harmonic H–H stretch was 1.4% under the one that measured lines imply."], "members": [{"member": "In:Ga:Zn = 1:3:2, cooled at 10 K/ps", "note": "Over 8 of 8 sites, with a standard error of about 0.03.", "r²SCAN": 0.11, "HSE06": 0.23, "DD-PBE0": 0.22, "HISS": 0.18, "HSE06, relaxed": 0.23}, {"member": "In:Ga:Zn = 1:3:6, cooled at 10 K/ps", "note": "Over 7 of 8 sites, with a standard error of about 0.04.", "r²SCAN": 0.04, "HSE06": 0.14, "DD-PBE0": 0.13, "HISS": 0.09, "HSE06, relaxed": 0.14}], "agreement": {"margin": 0.06, "all methods": {"on_each_member's_sign": {"agree": 1, "disagree": 0, "too_close_to_tell": 1}, "on_each_pair's_order": {"agree": 1, "disagree": 0}}, "HSE06 against r²SCAN": {"on_each_member's_sign": {"agree": 1, "disagree": 0, "too_close_to_tell": 1}, "on_each_pair's_order": {"agree": 1, "disagree": 0}, "mean_difference": 0.11, "mean_absolute_difference_as_percent_of_the_mean_size": 146.7, "mean_absolute_difference_in_changes_between_members_as_percent_of_their_mean_size": 28.6}, "DD-PBE0 against r²SCAN": {"on_each_member's_sign": {"agree": 1, "disagree": 0, "too_close_to_tell": 1}, "on_each_pair's_order": {"agree": 1, "disagree": 0}, "mean_difference": 0.1, "mean_absolute_difference_as_percent_of_the_mean_size": 133.3, "mean_absolute_difference_in_changes_between_members_as_percent_of_their_mean_size": 28.6}, "HISS against r²SCAN": {"on_each_member's_sign": {"agree": 1, "disagree": 0, "too_close_to_tell": 1}, "on_each_pair's_order": {"agree": 1, "disagree": 0}, "mean_difference": 0.06, "mean_absolute_difference_as_percent_of_the_mean_size": 80.0, "mean_absolute_difference_in_changes_between_members_as_percent_of_their_mean_size": 28.6}, "HSE06, relaxed against r²SCAN": {"on_each_member's_sign": {"agree": 1, "disagree": 0, "too_close_to_tell": 1}, "on_each_pair's_order": {"agree": 1, "disagree": 0}, "mean_difference": 0.11, "mean_absolute_difference_as_percent_of_the_mean_size": 146.7, "mean_absolute_difference_in_changes_between_members_as_percent_of_their_mean_size": 28.6}}}, {"quantity": "the mean over sites of the barrier of the lowest hop found at charge 0 (from H₂ to one H on metal and a hydroxyl), in eV", "methods_and_checks": ["Plane-wave PAW DFT, in periodic amorphous cells of about 72 metal atoms that a learned potential quenched and r²SCAN relaxed. r²SCAN found the structures, and the hybrids are single points there. DD-PBE0 has 1/ε∞ of exact exchange, and HISS is a double range-separated hybrid. \"HSE06, relaxed\" is no single point, but has each structure converged again in HSE06. At each charge DFT relaxed starting structures about the site, and for a full shell that stayed there a learned potential proposed more. The lowest form at the site was taken, which needn't be the lowest in the cell. Where hops were searched, it then settled, step by step, into any lower minimum that it reaches with its electrons kept, either over less than 0.2 eV or, if that minimum is no hop away, by a way no higher than its lowest hop. Values are for the settled form unless they say otherwise. Only intact H₂ was searched, and a split pair may lie lower. Its turning is treated as a harmonic vibration, which is crude in a wide void. A hop moves an O or H by over 1.5 Å to another site, or changes what an H is bonded to. It keeps any trapped electrons at every minimum and saddle on its way, and in r²SCAN has a barrier back of at least 0.15 eV. Its barrier is r²SCAN's highest saddle over the start, with no zero-point energy or correction for images. Where it has several, those within 0.1 eV of that one were tested too, and some lower ones, as where its prefactor is large. Its rate adds the waiting time over any of them that lengthens the wait by a quarter or more in some method. An untested one may still be the slowest. A rate is along that one way, and counts no time in any minimum but the start. A hop's end may fall further. A single hop may be undone, so these aren't the activation energies of diffusion. A hop is a site's lowest of its sort in r²SCAN, even where the defect would sooner ionise. A site has no value where none of that sort was converged, and may have none where its search suggests a lower one, so those that have one needn't be typical. Nor has it one in a method in which the hop is shallow, with a filled level at its start or a counted saddle over the conduction edge or within 0.3 eV of it. Two sites of a cell that give the same values, as where they lead to one form, count once. The methods share their sites, so they can agree on a difference that is only the sites' scatter, and the margin is only about one standard error of a difference. Against the RPA at the same structures, 36 barriers of defects with H were on average 12% lower in r²SCAN, and 7 to 8% in HSE06 and DD-PBE0, while HISS's scattered by 12%. For 24 of bare vacancies, the root mean square difference was 5% in HSE06 and DD-PBE0, 10% in r²SCAN and 14% in HISS. Converged again in cells eight times as large, in r²SCAN at the lower cutoff, 61 barriers moved by 0.10 eV (root mean square; 12% of their mean), and most where the defect rearranges the film widely. Nine more had saddles whose filled level lay over r²SCAN's conduction edge or within 0.3 eV of it, and at least four of those ionised. Even with their electrons kept at the defect, the nine fell by 25% on average (17% in HSE06 at those structures), and two by over 75%. We found no measured barrier or rate that is known to be this defect's, so these values are unchecked. Models of films' anneals and transistors' drift that were built on like calculations have missed their tests against measurements."], "members": [{"member": "In:Ga:Zn = 1:3:2, cooled at 10 K/ps", "note": "Over 8 of 8 sites, with a standard error of about 0.06.", "r²SCAN": 0.77, "HSE06": 0.81, "DD-PBE0": 0.84, "HISS": 0.95, "HSE06, relaxed": 0.81}, {"member": "In:Ga:Zn = 1:3:6, cooled at 10 K/ps", "note": "Over 7 of 8 sites, with a standard error of about 0.11.", "r²SCAN": 0.5, "HSE06": 0.51, "DD-PBE0": 0.52, "HISS": 0.58, "HSE06, relaxed": 0.51}], "agreement": {"margin": 0.16, "all methods": {"on_each_member's_sign": {"agree": 2, "disagree": 0}, "on_each_pair's_order": {"agree": 1, "disagree": 0}}, "HSE06 against r²SCAN": {"on_each_member's_sign": {"agree": 2, "disagree": 0}, "on_each_pair's_order": {"agree": 1, "disagree": 0}, "mean_difference": 0.025, "mean_absolute_difference_as_percent_of_the_mean_size": 3.9, "mean_absolute_difference_in_changes_between_members_as_percent_of_their_mean_size": 11.1}, "DD-PBE0 against r²SCAN": {"on_each_member's_sign": {"agree": 2, "disagree": 0}, "on_each_pair's_order": {"agree": 1, "disagree": 0}, "mean_difference": 0.045, "mean_absolute_difference_as_percent_of_the_mean_size": 7.1, "mean_absolute_difference_in_changes_between_members_as_percent_of_their_mean_size": 18.5}, "HISS against r²SCAN": {"on_each_member's_sign": {"agree": 2, "disagree": 0}, "on_each_pair's_order": {"agree": 1, "disagree": 0}, "mean_difference": 0.13, "mean_absolute_difference_as_percent_of_the_mean_size": 20.5, "mean_absolute_difference_in_changes_between_members_as_percent_of_their_mean_size": 37.0}, "HSE06, relaxed against r²SCAN": {"on_each_member's_sign": {"agree": 2, "disagree": 0}, "on_each_pair's_order": {"agree": 1, "disagree": 0}, "mean_difference": 0.025, "mean_absolute_difference_as_percent_of_the_mean_size": 3.9, "mean_absolute_difference_in_changes_between_members_as_percent_of_their_mean_size": 11.1}}}, {"quantity": "the mean over sites of log10 of the rate per second of the lowest hop found at charge 0 (from H₂ to one H on metal and a hydroxyl), at 400 °C", "methods_and_checks": ["Plane-wave PAW DFT, in periodic amorphous cells of about 72 metal atoms that a learned potential quenched and r²SCAN relaxed. r²SCAN found the structures, and the hybrids are single points there. DD-PBE0 has 1/ε∞ of exact exchange, and HISS is a double range-separated hybrid. \"HSE06, relaxed\" is no single point, but has each structure converged again in HSE06. At each charge DFT relaxed starting structures about the site, and for a full shell that stayed there a learned potential proposed more. The lowest form at the site was taken, which needn't be the lowest in the cell. Where hops were searched, it then settled, step by step, into any lower minimum that it reaches with its electrons kept, either over less than 0.2 eV or, if that minimum is no hop away, by a way no higher than its lowest hop. Values are for the settled form unless they say otherwise. Only intact H₂ was searched, and a split pair may lie lower. Its turning is treated as a harmonic vibration, which is crude in a wide void. A hop moves an O or H by over 1.5 Å to another site, or changes what an H is bonded to. It keeps any trapped electrons at every minimum and saddle on its way, and in r²SCAN has a barrier back of at least 0.15 eV. Its barrier is r²SCAN's highest saddle over the start, with no zero-point energy or correction for images. Where it has several, those within 0.1 eV of that one were tested too, and some lower ones, as where its prefactor is large. Its rate adds the waiting time over any of them that lengthens the wait by a quarter or more in some method. An untested one may still be the slowest. A rate is along that one way, and counts no time in any minimum but the start. A hop's end may fall further. A single hop may be undone, so these aren't the activation energies of diffusion. A hop is a site's lowest of its sort in r²SCAN, even where the defect would sooner ionise. A site has no value where none of that sort was converged, and may have none where its search suggests a lower one, so those that have one needn't be typical. Nor has it one in a method in which the hop is shallow, with a filled level at its start or a counted saddle over the conduction edge or within 0.3 eV of it. Rates are from harmonic transition-state theory with quantum modes and no thermal expansion, times Skodje and Truhlar's tunnelling factor for a parabolic barrier. A prefactor is one saddle's rate divided by exp(−barrier/kT), so it includes the zero-point energy, which the barrier leaves out. Every method's rate has r²SCAN's prefactor, in which any other mode within 15 cm⁻¹ of zero counts as 15. Two sites of a cell that give the same values, as where they lead to one form, count once. The methods share their sites, so they can agree on a difference that is only the sites' scatter, and the margin is only about one standard error of a difference. Against the RPA at the same structures, 36 barriers of defects with H were on average 12% lower in r²SCAN, and 7 to 8% in HSE06 and DD-PBE0, while HISS's scattered by 12%. For 24 of bare vacancies, the root mean square difference was 5% in HSE06 and DD-PBE0, 10% in r²SCAN and 14% in HISS. Converged again in cells eight times as large, in r²SCAN at the lower cutoff, 61 barriers moved by 0.10 eV (root mean square; 12% of their mean), and most where the defect rearranges the film widely. Nine more had saddles whose filled level lay over r²SCAN's conduction edge or within 0.3 eV of it, and at least four of those ionised. Even with their electrons kept at the defect, the nine fell by 25% on average (17% in HSE06 at those structures), and two by over 75%. We found no measured barrier or rate that is known to be this defect's, so these values are unchecked. Models of films' anneals and transistors' drift that were built on like calculations have missed their tests against measurements."], "members": [{"member": "In:Ga:Zn = 1:3:2, cooled at 10 K/ps", "note": "Over 7 of 8 sites, with a standard error of about 0.44.", "r²SCAN": 7.0, "HSE06": 6.6, "DD-PBE0": 6.4, "HISS": 5.6, "HSE06, relaxed": 6.6}, {"member": "In:Ga:Zn = 1:3:6, cooled at 10 K/ps", "note": "Over 7 of 8 sites, with a standard error of about 0.84.", "r²SCAN": 8.2, "HSE06": 8.2, "DD-PBE0": 8.1, "HISS": 7.6, "HSE06, relaxed": 8.1}], "agreement": {"margin": 1.19, "all methods": {"on_each_member's_sign": {"agree": 2, "disagree": 0}, "on_each_pair's_order": {"agree": 1, "disagree": 0}}, "HSE06 against r²SCAN": {"on_each_member's_sign": {"agree": 2, "disagree": 0}, "on_each_pair's_order": {"agree": 1, "disagree": 0}, "mean_difference": -0.2, "mean_absolute_difference_as_percent_of_the_mean_size": 2.6, "mean_absolute_difference_in_changes_between_members_as_percent_of_their_mean_size": 33.3}, "DD-PBE0 against r²SCAN": {"on_each_member's_sign": {"agree": 2, "disagree": 0}, "on_each_pair's_order": {"agree": 1, "disagree": 0}, "mean_difference": -0.35, "mean_absolute_difference_as_percent_of_the_mean_size": 4.6, "mean_absolute_difference_in_changes_between_members_as_percent_of_their_mean_size": 41.7}, "HISS against r²SCAN": {"on_each_member's_sign": {"agree": 2, "disagree": 0}, "on_each_pair's_order": {"agree": 1, "disagree": 0}, "mean_difference": -1.0, "mean_absolute_difference_as_percent_of_the_mean_size": 13.2, "mean_absolute_difference_in_changes_between_members_as_percent_of_their_mean_size": 66.7}, "HSE06, relaxed against r²SCAN": {"on_each_member's_sign": {"agree": 2, "disagree": 0}, "on_each_pair's_order": {"agree": 1, "disagree": 0}, "mean_difference": -0.25, "mean_absolute_difference_as_percent_of_the_mean_size": 3.3, "mean_absolute_difference_in_changes_between_members_as_percent_of_their_mean_size": 25.0}}}, {"quantity": "the mean over sites of the barrier of the lowest hop found at charge 0 (H₂ moves to another place), in eV", "methods_and_checks": ["Plane-wave PAW DFT, in periodic amorphous cells of about 72 metal atoms that a learned potential quenched and r²SCAN relaxed. r²SCAN found the structures, and the hybrids are single points there. DD-PBE0 has 1/ε∞ of exact exchange, and HISS is a double range-separated hybrid. \"HSE06, relaxed\" is no single point, but has each structure converged again in HSE06. At each charge DFT relaxed starting structures about the site, and for a full shell that stayed there a learned potential proposed more. The lowest form at the site was taken, which needn't be the lowest in the cell. Where hops were searched, it then settled, step by step, into any lower minimum that it reaches with its electrons kept, either over less than 0.2 eV or, if that minimum is no hop away, by a way no higher than its lowest hop. Values are for the settled form unless they say otherwise. Only intact H₂ was searched, and a split pair may lie lower. Its turning is treated as a harmonic vibration, which is crude in a wide void. A hop moves an O or H by over 1.5 Å to another site, or changes what an H is bonded to. It keeps any trapped electrons at every minimum and saddle on its way, and in r²SCAN has a barrier back of at least 0.15 eV. Its barrier is r²SCAN's highest saddle over the start, with no zero-point energy or correction for images. Where it has several, those within 0.1 eV of that one were tested too, and some lower ones, as where its prefactor is large. Its rate adds the waiting time over any of them that lengthens the wait by a quarter or more in some method. An untested one may still be the slowest. A rate is along that one way, and counts no time in any minimum but the start. A hop's end may fall further. A single hop may be undone, so these aren't the activation energies of diffusion. A hop is a site's lowest of its sort in r²SCAN, even where the defect would sooner ionise. A site has no value where none of that sort was converged, and may have none where its search suggests a lower one, so those that have one needn't be typical. Nor has it one in a method in which the hop is shallow, with a filled level at its start or a counted saddle over the conduction edge or within 0.3 eV of it. Two sites of a cell that give the same values, as where they lead to one form, count once. The methods share their sites, so they can agree on a difference that is only the sites' scatter, and the margin is only about one standard error of a difference. Against the RPA at the same structures, 36 barriers of defects with H were on average 12% lower in r²SCAN, and 7 to 8% in HSE06 and DD-PBE0, while HISS's scattered by 12%. For 24 of bare vacancies, the root mean square difference was 5% in HSE06 and DD-PBE0, 10% in r²SCAN and 14% in HISS. Converged again in cells eight times as large, in r²SCAN at the lower cutoff, 61 barriers moved by 0.10 eV (root mean square; 12% of their mean), and most where the defect rearranges the film widely. Nine more had saddles whose filled level lay over r²SCAN's conduction edge or within 0.3 eV of it, and at least four of those ionised. Even with their electrons kept at the defect, the nine fell by 25% on average (17% in HSE06 at those structures), and two by over 75%. We found no measured barrier or rate that is known to be this defect's, so these values are unchecked. Models of films' anneals and transistors' drift that were built on like calculations have missed their tests against measurements."], "members": [{"member": "In:Ga:Zn = 1:3:2, cooled at 10 K/ps", "note": "Over 8 of 8 sites, with a standard error of about 0.10.", "r²SCAN": 0.95, "HSE06": 0.94, "DD-PBE0": 0.94, "HISS": 0.93, "HSE06, relaxed": 0.95}, {"member": "In:Ga:Zn = 1:3:6, cooled at 10 K/ps", "note": "Over 7 of 8 sites, with a standard error of about 0.14.", "r²SCAN": 0.96, "HSE06": 0.96, "DD-PBE0": 0.96, "HISS": 0.99, "HSE06, relaxed": 0.96}], "agreement": {"margin": 0.2, "all methods": {"on_each_member's_sign": {"agree": 2, "disagree": 0}, "on_each_pair's_order": {"agree": 0, "disagree": 0, "too_close_to_tell": 1}}, "HSE06 against r²SCAN": {"on_each_member's_sign": {"agree": 2, "disagree": 0}, "on_each_pair's_order": {"agree": 0, "disagree": 0, "too_close_to_tell": 1}, "mean_difference": -0.005, "mean_absolute_difference_as_percent_of_the_mean_size": 0.5, "mean_absolute_difference_in_changes_between_members_as_percent_of_their_mean_size": null}, "DD-PBE0 against r²SCAN": {"on_each_member's_sign": {"agree": 2, "disagree": 0}, "on_each_pair's_order": {"agree": 0, "disagree": 0, "too_close_to_tell": 1}, "mean_difference": -0.005, "mean_absolute_difference_as_percent_of_the_mean_size": 0.5, "mean_absolute_difference_in_changes_between_members_as_percent_of_their_mean_size": null}, "HISS against r²SCAN": {"on_each_member's_sign": {"agree": 2, "disagree": 0}, "on_each_pair's_order": {"agree": 0, "disagree": 0, "too_close_to_tell": 1}, "mean_difference": 0.005, "mean_absolute_difference_as_percent_of_the_mean_size": 2.6, "mean_absolute_difference_in_changes_between_members_as_percent_of_their_mean_size": null}, "HSE06, relaxed against r²SCAN": {"on_each_member's_sign": {"agree": 2, "disagree": 0}, "on_each_pair's_order": {"agree": 0, "disagree": 0, "too_close_to_tell": 1}, "mean_difference": 0.0, "mean_absolute_difference_as_percent_of_the_mean_size": 0.0, "mean_absolute_difference_in_changes_between_members_as_percent_of_their_mean_size": null}}}, {"quantity": "the mean over sites of log10 of the rate per second of the lowest hop found at charge 0 (H₂ moves to another place), at 400 °C", "methods_and_checks": ["Plane-wave PAW DFT, in periodic amorphous cells of about 72 metal atoms that a learned potential quenched and r²SCAN relaxed. r²SCAN found the structures, and the hybrids are single points there. DD-PBE0 has 1/ε∞ of exact exchange, and HISS is a double range-separated hybrid. \"HSE06, relaxed\" is no single point, but has each structure converged again in HSE06. At each charge DFT relaxed starting structures about the site, and for a full shell that stayed there a learned potential proposed more. The lowest form at the site was taken, which needn't be the lowest in the cell. Where hops were searched, it then settled, step by step, into any lower minimum that it reaches with its electrons kept, either over less than 0.2 eV or, if that minimum is no hop away, by a way no higher than its lowest hop. Values are for the settled form unless they say otherwise. Only intact H₂ was searched, and a split pair may lie lower. Its turning is treated as a harmonic vibration, which is crude in a wide void. A hop moves an O or H by over 1.5 Å to another site, or changes what an H is bonded to. It keeps any trapped electrons at every minimum and saddle on its way, and in r²SCAN has a barrier back of at least 0.15 eV. Its barrier is r²SCAN's highest saddle over the start, with no zero-point energy or correction for images. Where it has several, those within 0.1 eV of that one were tested too, and some lower ones, as where its prefactor is large. Its rate adds the waiting time over any of them that lengthens the wait by a quarter or more in some method. An untested one may still be the slowest. A rate is along that one way, and counts no time in any minimum but the start. A hop's end may fall further. A single hop may be undone, so these aren't the activation energies of diffusion. A hop is a site's lowest of its sort in r²SCAN, even where the defect would sooner ionise. A site has no value where none of that sort was converged, and may have none where its search suggests a lower one, so those that have one needn't be typical. Nor has it one in a method in which the hop is shallow, with a filled level at its start or a counted saddle over the conduction edge or within 0.3 eV of it. Rates are from harmonic transition-state theory with quantum modes and no thermal expansion, times Skodje and Truhlar's tunnelling factor for a parabolic barrier. A prefactor is one saddle's rate divided by exp(−barrier/kT), so it includes the zero-point energy, which the barrier leaves out. Every method's rate has r²SCAN's prefactor, in which any other mode within 15 cm⁻¹ of zero counts as 15. Two sites of a cell that give the same values, as where they lead to one form, count once. The methods share their sites, so they can agree on a difference that is only the sites' scatter, and the margin is only about one standard error of a difference. Against the RPA at the same structures, 36 barriers of defects with H were on average 12% lower in r²SCAN, and 7 to 8% in HSE06 and DD-PBE0, while HISS's scattered by 12%. For 24 of bare vacancies, the root mean square difference was 5% in HSE06 and DD-PBE0, 10% in r²SCAN and 14% in HISS. Converged again in cells eight times as large, in r²SCAN at the lower cutoff, 61 barriers moved by 0.10 eV (root mean square; 12% of their mean), and most where the defect rearranges the film widely. Nine more had saddles whose filled level lay over r²SCAN's conduction edge or within 0.3 eV of it, and at least four of those ionised. Even with their electrons kept at the defect, the nine fell by 25% on average (17% in HSE06 at those structures), and two by over 75%. We found no measured barrier or rate that is known to be this defect's, so these values are unchecked. Models of films' anneals and transistors' drift that were built on like calculations have missed their tests against measurements."], "members": [{"member": "In:Ga:Zn = 1:3:2, cooled at 10 K/ps", "note": "Over 8 of 8 sites, with a standard error of about 0.79.", "r²SCAN": 4.9, "HSE06": 5.0, "DD-PBE0": 5.0, "HISS": 5.1, "HSE06, relaxed": 5.0}, {"member": "In:Ga:Zn = 1:3:6, cooled at 10 K/ps", "note": "Over 7 of 8 sites, with a standard error of about 1.04.", "r²SCAN": 4.7, "HSE06": 4.7, "DD-PBE0": 4.7, "HISS": 4.4, "HSE06, relaxed": 4.7}], "agreement": {"margin": 1.46, "all methods": {"on_each_member's_sign": {"agree": 2, "disagree": 0}, "on_each_pair's_order": {"agree": 0, "disagree": 0, "too_close_to_tell": 1}}, "HSE06 against r²SCAN": {"on_each_member's_sign": {"agree": 2, "disagree": 0}, "on_each_pair's_order": {"agree": 0, "disagree": 0, "too_close_to_tell": 1}, "mean_difference": 0.05, "mean_absolute_difference_as_percent_of_the_mean_size": 1.0, "mean_absolute_difference_in_changes_between_members_as_percent_of_their_mean_size": null}, "DD-PBE0 against r²SCAN": {"on_each_member's_sign": {"agree": 2, "disagree": 0}, "on_each_pair's_order": {"agree": 0, "disagree": 0, "too_close_to_tell": 1}, "mean_difference": 0.05, "mean_absolute_difference_as_percent_of_the_mean_size": 1.0, "mean_absolute_difference_in_changes_between_members_as_percent_of_their_mean_size": null}, "HISS against r²SCAN": {"on_each_member's_sign": {"agree": 2, "disagree": 0}, "on_each_pair's_order": {"agree": 0, "disagree": 0, "too_close_to_tell": 1}, "mean_difference": -0.05, "mean_absolute_difference_as_percent_of_the_mean_size": 5.2, "mean_absolute_difference_in_changes_between_members_as_percent_of_their_mean_size": null}, "HSE06, relaxed against r²SCAN": {"on_each_member's_sign": {"agree": 2, "disagree": 0}, "on_each_pair's_order": {"agree": 0, "disagree": 0, "too_close_to_tell": 1}, "mean_difference": 0.05, "mean_absolute_difference_as_percent_of_the_mean_size": 1.0, "mean_absolute_difference_in_changes_between_members_as_percent_of_their_mean_size": null}}}]}